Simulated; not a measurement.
{"film": "amorphous In–Zn oxide (In:Zn = 2:1)", "defect": "a proton", "series": "Protons in whole cells of amorphous In–Ga–Zn oxides, from film to film", "method": "Plane-wave PAW DFT in our DFT code, at the one k-point (¼, ¼, ¼) and at the film's own fixed lattice. r²SCAN found the structures, with the middle of a smooth cutoff at 330 eV in the searches and then at 540 eV. HSE06, DD-PBE0 and HISS are single points at those structures, at 510 eV. DD-PBE0 has 1/ε∞ = 0.246 of exact exchange, by the film's calculated ε∞, and HISS is a double range-separated hybrid. An even number of electrons was relaxed without spin, and then tested for a lower magnetic state in r²SCAN, but not in the hybrids. \"HSE06, relaxed\" has each structure converged again in HSE06. The search alone was at the k-point (½, ½, ½). A site is named by the metals about its O in the perfect film. The proton was relaxed from three starts on every O, and from more on the lower ones, with no anneal of the film. The hydride was relaxed in holes throughout the cell, and again about the lowest. A minimum or a hop wasn't kept if its atoms that move over 0.5 Å are 20 or more, and form a chain across the cell, and so join their own images. A glass can relax for good when it's disturbed. So at low or limiting minima the defect was undone and the film relaxed, and any gain of over 0.05 eV was added back there, and at each minimum that is nearer to that film than to the first. That test can miss a gain, so a low site may still owe some of its depth to one. It can also find a gain that a form hadn't taken, which puts that form too high. At −1, H was also searched throughout the cell as a hydroxyl beside two electrons that metals trap, mostly by drawing two metals together as the O between them made way. That search was at (¼, ¼, ¼), and passed over any form whose undoing left the glass itself lower. Each such form has its own correction for images. It had no hops, so how fast it arises is unknown. The table's energies are r²SCAN single points at 540 eV on the search's structures. An O's lowest minimum may also be one that the search for hops came upon, and the low sites were searched hardest. The cell's lowest were relaxed again at 540 eV. A linear fit of ours, of the hybrids' energies to interatomic distances, then picked any further minima of charge +1 that a hybrid might put under the lowest, and up to three of those were converged too. One was passed over if it lay in another relaxed film, or if its own or a neighbour's undoing showed a gain in r²SCAN, or by that fit one of over half its depth in a hybrid. No value is the fit's. A formation energy has the Fermi level at the same method's conduction edge, with the atoms at rest, counts O from ½O₂ and H from ½H₂, and has Kumagai and Oba's correction for a charge's images, as the mean over the cell's converged structures at that charge. The level is the Fermi level at which the lowest forms that were found at the two charges tie, wherever they lie in the cell. It's counted from that edge, so one in the gap is negative. Lengths, charges and harmonic wavenumbers are r²SCAN's. In, Ga and Zn count as bonded to O within 2.65, 2.35 and 2.5 Å, and to H within 2.45, 2.2 and 2.25. A bond to O is broken or made if it passes that by 0.15 Å on both sides.", "film's_making": "The film is modelled by 8 cubic, periodic and stoichiometric cells of 168 atoms, with no surface and no hydrogen of their own. A learned potential cooled each from a melt, at 30 K/ps from 1,900 to 700 K, at no pressure. Most compositions were cooled more slowly, but those like this one then tend to crystallise. r²SCAN relaxed the cells to zero pressure, though a cube keeps a shear stress of about 1 GPa, and aged them: it put a vacancy (neutral, and +2) or a proton at each O, or a hydride beside each metal atom, relaxed, undid that and relaxed again, and kept any form that was over 0.04 eV lower with no O–O or metal–metal bond. A wider search can still find lower ones. A sputtered or ALD film isn't made so, and its structure may differ.", "known_errors": "In six cells of different compositions, r²SCAN's search for the proton went on with more starts at every O and about 70% more hops, which lowered the lowest site in one, by 0.06 eV. An anneal by a learned potential, of 32 ps at up to 900 K, then led to a deeper site in two, by 0.12 and 0.18 eV (9 and 15% of the long-range barrier), or in all six, by up to 0.5, if changes that span the cell count. None of those cells was of lowered density. Some of a site's depth in a hybrid may be a gain of the film's that r²SCAN lacks. The remaining tests were of defects at single sites in such films. Forms in five compositions were relaxed again in cells eight times as large, in r²SCAN at the lower cutoff and with no new search. Some bare vacancies then gave their electrons to the band, and fell by 0.4 to 1.5 eV (30% of r²SCAN's gap or more), so the small cell can hold forms that a film wouldn't. They were all three neutral ones whose filled level lay within 0.3 eV of the conduction edge, three of 13 from there to 0.7, and seven of nine at +1 within 0.6, but none of 13 deeper forms. With electrons kept at the defect, 39 levels moved by 0.05 eV (root mean square; 4% of that gap), and 81 formation energies by 0.06, but 20 others, in which more than five atoms move over 0.5 Å, by 0.18 (15%). At the same structures, 16 r²SCAN levels differed in VASP by 0.04 eV, and 40 formation energies by 0.07 (root mean squares; 3 and 5% of the gap). From each method's conduction edge, 29 levels lay on average 0.57 eV higher in r²SCAN than in the RPA with G₀W₀'s edge, and 0.40 higher in HSE06 (19 and 14% of G₀W₀'s gap). DD-PBE0's and HISS's differed from the RPA's by 2 and 5% of it (root mean squares), though their gaps are 17% wider. Those tests were made before the hydroxyl was searched at −1. With about twice the starts its energy stayed within 0.05 eV at 17 of 24 sites, fell at six, by up to 0.3 eV (about 25% of r²SCAN's gap), and rose at one, by 0.4. A site then also starts from the whole cell's other minima, which lowered about one in eight, by a median of 0.3 eV and up to 1.2. Others may be missed by as much. In cells eight times as large, 20 forms with two electrons trapped beside one H were relaxed again too. Five of the nine whose filled level lay over r²SCAN's conduction edge or within 0.3 eV of it gave them to the band, but none of 11 deeper ones. With their electrons kept, their levels moved by 0.05 eV (root mean square; 3% of r²SCAN's gap). With the hydroxyl, 13 r²SCAN levels differed in VASP by 0.02 eV (2% of the gap), and 11 lay on average 0.57 eV over the RPA's, HSE06's 0.36 over, DD-PBE0's 0.04 under and HISS's 0.06 over (19, 12, 1 and 2% of G₀W₀'s gap). The correction for images puts its whole charge at the H, which by a model of two point charges lowers its level by about 0.02 eV.", "lab_check": "We found no measured thermodynamic level or formation energy of this defect in an amorphous film, so those and their trends with composition are unchecked. r²SCAN and HSE06 make H a shallow donor in crystalline ZnO, In₂O₃ and β-Ga₂O₃, as H or muonium is observed to be, while DD-PBE0 and HISS put its (+1/−1) level 0.3 eV under β-Ga₂O₃'s conduction edge. In dense amorphous InGaZnO₄ each method makes the lowest H⁺ stabler than the lowest H⁻ up to the conduction edge, in all eight cells, and in HSE06 no neutral atom was stable at any of 58 sites, as measured carriers and muons imply. A hydroxyl beside two trapped electrons, which was searched after that check, is stabler than the cell's lowest H⁺ at the edge in one of them in DD-PBE0 and HISS, and in none in r²SCAN or HSE06. With no bar set, H⁻'s filled level there (at the 50 or so sites where it stood out from the valence band) was on average 27% shallower in HSE06 than a measured state that grows with H but may be OH's, and 3 to 6% deeper in HISS and DD-PBE0. Five of hydrogen's harmonic wavenumbers in crystalline ZnO and In₂O₃ were 5.3% from measured ones in r²SCAN (root mean square, with the stretches' anharmonicity taken out), which just misses our bar of 5%. HSE06's gap of amorphous InGaZnO₄ is 21% under measured ones, and DD-PBE0's and HISS's are 8 to 9% over.", "cell": {"name": "cell 2", "atoms": "In48 Zn24 O96", "side_Å": 13.0, "film's_density_g/cm³": 6.48, "defects_per_cm³": "5e+20"}, "table_in_r²SCAN": {"columns": "the O and its metals; and at its lowest minimum, H's distances to that O and to the next in Å, the furthest move of an atom of the film in Å, and the energy. Energies are in eV, over the table's lowest.", "rows": ["72 In3Zn 0.971 2.46 0.7 1.43", "73 In3Zn 0.972 2.30 0.4 0.97", "74 InZn2 0.985 1.97 0.2 0.11", "75 In3Zn 1.054 1.44 0.8 0.84", "76 In3Zn 0.988 1.76 0.8 1.18", "77 In3 0.976 2.42 0.7 0.49", "78 In2Zn2 1.003 1.68 2.2 0.21", "79 In4 1.025 1.60 0.6 1.15", "81 In3 0.990 1.98 0.5 0.66", "82 In2Zn 0.971 2.10 0.2 0.60", "83 In3 0.968 2.42 0.2 0.88", "84 In3Zn 0.970 2.16 1.1 0.54", "85 InZn2 0.986 1.93 0.7 0.86", "86 In4 1.022 1.60 1.1 1.18", "88 In3Zn 0.974 2.27 0.4 1.38", "89 In3 1.022 1.63 1.3 0.96", "90 In4 0.990 1.78 0.9 0.49", "91 In3Zn 0.994 1.77 1.1 1.10", "92 In2Zn 0.965 2.12 0.8 0.91", "93 In4 0.987 1.91 1.0 0.54", "94 In3Zn 1.037 1.47 0.8 0.62", "95 In3Zn 0.980 2.08 0.7 0.87", "96 In4 0.989 2.02 0.5 1.92", "97 In3Zn 0.990 1.89 1.1 0.23", "98 In3Zn 0.995 1.80 0.8 1.26", "99 InZn3 0.979 2.04 1.1 0.61", "100 In4 0.986 1.85 0.4 1.33", "101 In3 0.986 1.77 1.2 0.48", "102 In5 0.994 1.74 0.8 0.98", "103 In2Zn2 0.983 1.98 1.0 0.61", "104 InZn3 0.998 1.82 0.9 1.06", "105 In3Zn 0.979 2.09 1.2 0.26", "106 In2Zn 0.999 1.84 0.8 0.89", "107 In3Zn 0.973 2.33 0.6 1.32", "108 In4 0.997 1.86 0.7 1.30", "109 InZn2 0.979 1.84 2.6 0.34", "110 In4 0.973 2.04 0.6 1.14", "111 In4 1.016 1.51 0.5 0.84", "112 In2Zn2 0.998 1.68 2.1 0.08", "113 In2Zn2 0.990 1.69 0.8 0.76", "114 In3Zn 0.995 1.72 0.4 0.79", "115 InZn3 0.986 1.76 0.4 1.32", "117 In2Zn2 1.003 1.55 0.7 0.82", "118 In4 0.981 1.93 0.7 0.64", "119 In4 1.031 1.58 0.5 1.35", "120 InZn3 1.010 1.67 2.5 0.12", "121 In3Zn 0.981 2.03 0.6 1.04", "122 In3Zn 0.968 2.46 0.9 0.68", "123 In2Zn 1.007 1.71 0.8 0.57", "124 InZn3 0.991 1.88 0.6 1.08", "125 In3Zn 1.026 1.61 0.9 1.65", "126 In2Zn2 1.001 1.63 1.1 0.82", "127 In2Zn2 0.982 1.80 0.7 0.35", "128 In3 0.976 2.12 0.3 0.65", "129 In3Zn 0.999 1.69 0.8 0.93", "130 In4 1.005 1.57 0.7 0.72", "131 In3 0.999 1.79 0.7 0.21", "133 InZn3 1.009 1.64 0.6 0.68", "134 In2Zn2 0.979 2.08 0.8 0.87", "135 In2Zn 0.979 1.98 0.7 0.00", "136 In4 0.999 1.63 0.7 1.04", "137 In2Zn2 0.983 1.79 0.5 0.75", "138 In4 0.976 1.87 0.7 0.85", "139 In2Zn 0.979 2.17 1.2 0.10", "140 In3Zn 0.974 2.23 0.3 1.34", "141 In2Zn 0.986 1.83 1.1 0.25", "142 In2Zn2 0.977 1.83 0.9 0.71", "143 In4 1.005 1.77 0.6 1.26", "144 In3Zn 1.051 1.49 0.4 1.69", "145 In3Zn 0.971 2.29 0.8 1.22", "146 In2Zn 0.971 2.60 0.3 0.37", "147 In3Zn 0.983 1.92 0.8 1.13", "148 In4 0.998 1.67 0.7 1.43", "149 In2Zn2 1.000 1.69 1.0 0.33", "150 In3Zn 1.005 1.69 0.4 1.16", "151 In3Zn 0.978 2.15 0.5 1.41", "152 In3Zn 0.967 2.52 1.0 1.29", "153 In3Zn 0.970 2.47 0.8 1.25", "154 In4 0.990 1.73 1.7 0.89", "155 In4 0.976 2.00 0.4 1.76", "156 In3Zn 0.985 1.85 0.5 0.96", "157 In2Zn2 0.992 1.78 2.0 0.49", "158 In4 1.013 1.59 0.8 1.19", "160 In4 0.969 2.34 0.8 0.68", "161 In2Zn 0.988 1.87 0.8 0.71", "162 InZn3 1.030 1.50 0.7 1.02", "163 In2Zn2 0.982 1.85 0.8 0.80", "164 In3Zn 0.998 1.88 1.0 1.08", "165 In4 1.002 1.71 0.6 0.96", "166 In3Zn 1.037 1.48 1.0 0.36", "167 In2Zn2 1.019 1.63 2.5 0.16"], "mean_eV": 0.86, "standard_deviation_eV": 0.41, "mean_by_metals_eV": {"InZn2": "0.43 at 3 sites", "In2Zn": "0.49 at 9 sites", "In3": "0.63 at 8 sites", "In2Zn2": "0.65 at 16 sites", "InZn3": "0.84 at 7 sites", "In3Zn": "1.03 at 31 sites", "In4": "1.08 at 21 sites"}}, "cell's_gap_eV": {"r²SCAN": 0.71}, "lowest_at_charge_+1": [{"site": "O 135 (In2Zn)", "its_metals_in_the_perfect_film_(and_how_many_O_each_has)": "Zn at 1.91 Å (4 O), In at 2.12 Å (6 O), In at 2.15 Å (6 O)", "hydrogen_is": "a hydroxyl", "hydrogen": [{"nearest_O_Å": 0.978, "next_O_Å": 2.0, "between_those_O_Å": 2.89, "nearest_O's_metals": "Zn at 2.02 Å (4 O), In at 2.25 Å (6 O), In at 2.55 Å (7 O)", "Bader_charge_e": 0.59}], "H's_wavenumbers_cm⁻¹": [3505, 924, 756], "film's_change": {"furthest_move": "O by 0.68 Å", "move_over_0.5_Å": "1 O", "bonds_made": "1 In–O"}, "formation_energy_eV": {"r²SCAN": -1.73}}, {"site": "O 112 (In2Zn2)", "its_metals_in_the_perfect_film_(and_how_many_O_each_has)": "Zn at 2.07 Å (4 O), Zn at 2.07 Å (4 O), In at 2.10 Å (5 O), In at 2.11 Å (6 O)", "hydrogen_is": "a hydroxyl", "hydrogen": [{"nearest_O_Å": 0.997, "next_O_Å": 1.69, "between_those_O_Å": 2.65, "nearest_O's_metals": "In at 2.08 Å (5 O), In at 2.10 Å (5 O)", "Bader_charge_e": 0.63}], "H's_wavenumbers_cm⁻¹": [3062, 1180, 839], "film's_change": {"furthest_move": "Zn by 2.11 Å", "move_over_0.5_Å": "4 Zn and 3 O", "bonds_broken": "6 Zn–O", "bonds_made": "1 In–O and 5 Zn–O"}, "atoms_within_3.5_Å_xyz": "H 0.00 0.00 0.00; O 0.88 -0.47 0.03; O -1.17 1.20 -0.19; Zn -0.74 1.16 -2.08; In 1.22 -1.27 -1.88; O -0.72 -0.75 -2.44; In 1.15 -1.74 1.66; O -0.75 -2.61 1.31; In -0.22 3.04 0.30; Zn -2.02 -1.40 1.91; Zn 1.90 1.71 1.93; O 2.19 0.69 -2.24; O 2.25 -0.06 2.52; O -2.71 0.29 2.07; O 2.04 2.80 0.31", "formation_energy_eV": {"r²SCAN": -1.66}}, {"site": "O 74 (InZn2)", "its_metals_in_the_perfect_film_(and_how_many_O_each_has)": "Zn at 1.94 Å (4 O), Zn at 1.94 Å (4 O), In at 2.05 Å (5 O)", "hydrogen_is": "a hydroxyl", "hydrogen": [{"nearest_O_Å": 0.985, "next_O_Å": 1.97, "between_those_O_Å": 2.94, "nearest_O's_metals": "Zn at 2.07 Å (4 O), Zn at 2.12 Å (4 O), In at 2.19 Å (5 O)", "Bader_charge_e": 0.61}], "H's_wavenumbers_cm⁻¹": [3377, 1046, 819], "film's_change": {"furthest_move": "Zn by 0.22 Å"}, "formation_energy_eV": {"r²SCAN": -1.63}, "notes": ["Converging it again in HSE06 moved an atom by 0.8 Å, to another structure, so that has no value."]}], "lowest_H⁻_at_charge_−1,_from_173_starts": [{"hydrogen_is": "H on metal", "hydrogen": [{"nearest_O_Å": 2.623, "its_metals": "Zn at 1.64 Å (4 O), In at 2.00 Å (5 O)", "Bader_charge_e": -0.46}], "H's_wavenumbers_cm⁻¹": [1567, 832, 565], "film's_change": {"furthest_move": "O by 0.76 Å", "move_over_0.5_Å": "2 O", "bonds_broken": "1 In–O", "bonds_made": "1 In–O and 1 Zn–O"}, "formation_energy_eV": {"r²SCAN": 1.08}}, {"hydrogen_is": "H on metal", "hydrogen": [{"nearest_O_Å": 2.626, "its_metals": "Zn at 1.67 Å (4 O), In at 1.98 Å (5 O)", "Bader_charge_e": -0.46}], "H's_wavenumbers_cm⁻¹": [1521, 836, 590], "film's_change": {"furthest_move": "O by 0.66 Å", "move_over_0.5_Å": "1 O"}, "atoms_within_3.5_Å_xyz": "H 0.00 0.00 0.00; Zn -0.73 0.19 1.49; In 1.84 -0.37 -0.63; Zn -1.63 1.68 -0.90; O 0.74 -0.88 -2.36; O -2.33 1.04 0.74; O 2.22 -0.27 1.58; O 0.17 2.15 1.79; O -0.83 -1.99 1.87; O 2.31 1.73 -0.58; O 1.69 -2.46 -0.11; In 1.30 -2.22 2.02; O -2.13 0.63 -2.41; O -0.47 3.22 -1.11; In 2.29 1.86 1.86", "formation_energy_eV": {"r²SCAN": 1.14}, "notes": ["Converging it again in HSE06 moved an atom by 0.7 Å, to another structure, whose energy is the one given."]}], "level_(+1/−1)_with_H⁻_alone_at_−1,_from_the_conduction_edge_eV": {"r²SCAN": 1.41}, "methods_agree_on_its_sign": true, "lowest_hydroxyls_beside_two_trapped_electrons_at_charge_−1,_from_404_starts": [{"hydrogen_is": "a hydroxyl", "hydrogen": [{"nearest_O_Å": 0.965, "next_O_Å": 2.4, "between_those_O_Å": 2.77, "nearest_O's_metals": "Zn at 2.02 Å (4 O), In at 2.17 Å (6 O)", "Bader_charge_e": 0.55}], "trapped_electrons": {"of_the_highest_filled_level": "In with 3 O has 19% (and gains 0.61 e), In with 4 O has 14% (and gains 0.43 e)", "closest_of_those_metals": "In–In at 2.81 Å, against 5.44 in the perfect film"}, "H's_wavenumbers_cm⁻¹": [3762, 948, 464], "film's_change": {"furthest_move": "In by 2.36 Å", "move_over_0.5_Å": "2 In, 2 Zn and 7 O", "bonds_broken": "5 In–O and 3 Zn–O", "bonds_made": "1 In–O and 4 Zn–O"}, "formation_energy_eV": {"r²SCAN": 0.54}, "notes": ["Here, in r²SCAN, the highest filled level lies over the conduction edge or within 0.3 eV of it, so in a larger cell the band may take its electrons.", "The film doesn't go back once this form is undone, but in r²SCAN stays 0.86 eV over where it began, which could hide a gain of its own."]}, {"hydrogen_is": "a hydroxyl", "hydrogen": [{"nearest_O_Å": 0.968, "next_O_Å": 2.68, "between_those_O_Å": 3.57, "nearest_O's_metals": "Zn at 2.04 Å (5 O), In at 2.16 Å (6 O), In at 2.50 Å (5 O)", "Bader_charge_e": 0.54}], "trapped_electrons": {"of_the_highest_filled_level": "In with 4 O has 20% (and gains 0.63 e), In with 5 O has 13% (and gains 0.40 e)", "closest_of_those_metals": "In–In at 3.13 Å, against 3.68 in the perfect film"}, "H's_wavenumbers_cm⁻¹": [3702, 896, 590], "film's_change": {"furthest_move": "O by 1.54 Å", "move_over_0.5_Å": "1 O", "bonds_broken": "1 In–O", "bonds_made": "1 Zn–O"}, "atoms_within_3.5_Å_xyz": "H 0.00 0.00 0.00; O 0.03 -0.26 -0.93; Zn -1.89 0.09 -1.52; In 1.36 -1.96 -0.83; O 0.17 -0.51 2.62; O -0.15 -2.70 0.50; O -1.15 2.07 -1.44; In 0.82 1.73 -2.20; O 2.62 -1.09 0.73; Zn 0.23 1.53 2.60; In 2.91 0.99 0.02; O -1.26 2.28 1.67; Zn -0.66 3.08 0.07; O -3.18 0.24 0.02; In -1.32 -2.05 2.19; Zn -2.70 0.95 1.81", "formation_energy_eV": {"r²SCAN": 0.62}, "notes": ["Here, in r²SCAN, the highest filled level lies over the conduction edge or within 0.3 eV of it, so in a larger cell the band may take its electrons.", "Converging it again in HSE06 moved an atom by 0.6 Å, to another structure, whose energy is the one given."]}, {"hydrogen_is": "a hydroxyl", "hydrogen": [{"nearest_O_Å": 0.994, "next_O_Å": 1.58, "between_those_O_Å": 2.55, "nearest_O's_metals": "Zn at 1.96 Å (4 O), Zn at 1.97 Å (3 O), In at 2.53 Å (6 O)", "Bader_charge_e": 0.63}], "trapped_electrons": {"of_the_highest_filled_level": "In with 4 O has 21% (and gains 0.64 e), Zn with 3 O has 14% (and gains 0.26 e)", "closest_of_those_metals": "In–Zn at 2.56 Å, against 2.86 in the perfect film"}, "H's_wavenumbers_cm⁻¹": [3070, 1034, 1003], "film's_change": {"furthest_move": "O by 1.77 Å", "move_over_0.5_Å": "1 O and 1 Zn", "bonds_broken": "2 In–O and 1 Zn–O", "bonds_made": "1 Zn–O"}, "formation_energy_eV": {"r²SCAN": 0.7}, "notes": ["Here, in r²SCAN and HSE06, the highest filled level lies over the conduction edge or within 0.3 eV of it, so in a larger cell the band may take its electrons.", "Converging it again in HSE06 moved an atom by 0.8 Å, to another structure, whose energy is the one given."]}], "that_level_with_the_lower_of_H⁻_and_a_hydroxyl_beside_two_trapped_electrons_eV": {"r²SCAN": 1.14}, "methods_agree_on_that_one's_sign": true, "note_on_it": "In r²SCAN it rests on a shallow trap, whose electrons the band may take in a larger cell.", "notes": ["The defect was undone at 59 minima of charge +1, and the film gained under 0.05 eV at each."], "run_times": ["rough r²SCAN relaxations of a search, in our DFT code, 184 runs (168 to 169 atoms): 47 to 3,420 s each on 4 vCPUs (AMD EPYC, Intel Xeon).", "r²SCAN single points at the search's sites, with the search for lower states, in our DFT code, 4 runs (169 atoms): 80 to 93 s each on one H200.", "r²SCAN single points at the search's sites, with the search for lower states, in our DFT code (169 atoms): 14 s on one H100.", "r²SCAN relaxation and single point, in our DFT code, 7 runs (168 to 169 atoms): 163 to 494 s each on 8 vCPUs (AMD EPYC, Intel Xeon).", "single points in HSE06, DD-PBE0, HISS, with the search for lower states, in our DFT code, 9 runs (169 atoms): 698 to 3,139 s each on 16 vCPUs (AMD EPYC, Intel Xeon).", "HSE06 relaxation and single point, in our DFT code, 5 runs (169 atoms): 374 to 1,442 s each on 16 vCPUs (AMD EPYC, Intel Xeon).", "single points in HSE06, DD-PBE0, HISS, with the search for lower states, in our DFT code, 16 runs (168 to 169 atoms): 36 to 55 s each on one H200.", "HSE06 relaxation and single point, in our DFT code, 8 runs (168 to 169 atoms): 20 to 26 s each on one H200.", "single points in r²SCAN, HSE06, DD-PBE0, HISS, with the search for lower states, in our DFT code (168 atoms): 145 s on one H200.", "single points in HSE06, with the search for lower states, in our DFT code (168 atoms): 40 s on one H200.", "r²SCAN relaxation and single point, in our DFT code, 7 runs (169 atoms): 11 to 18 s each on one H200.", "the whole cell's rough r²SCAN force constants, by finite differences, in our DFT code, 18 runs (169 atoms): 121 to 168 s each on one H200.", "the whole cell's rough r²SCAN force constants, by finite differences, in our DFT code, 4 runs (169 atoms): 135 to 153 s each on one H100.", "r²SCAN saddle search and single point, in our DFT code, 12 runs (169 atoms): 12 to 18 s each on one H200.", "HSE06 saddle search and single point, in our DFT code, 7 runs (169 atoms): 27 to 58 s each on one H200.", "HSE06 saddle search and single point, in our DFT code, 4 runs (169 atoms): 937 to 4,033 s each on 16 vCPUs (AMD EPYC, Intel Xeon).", "the molecule H₂ in each method, in our DFT code (2 atoms): 141 s on 8 vCPUs (AMD EPYC).", "r²SCAN saddle search and single point, in our DFT code, 3 runs (169 atoms): 336 to 646 s each on 8 vCPUs (AMD EPYC, Intel Xeon).", "single points in HSE06, DD-PBE0, HISS, with the search for lower states, in our DFT code, 3 runs (169 atoms): 44 to 57 s each on one H100.", "HSE06 saddle search and single point, in our DFT code, 2 runs (169 atoms): 52 to 62 s each on one H100.", "r²SCAN force constants by finite differences, in our DFT code, 7 runs (169 atoms): 13 to 18 s each on one H200.", "r²SCAN force constants by finite differences, in our DFT code, 5 runs (169 atoms): 166 to 404 s each on 8 vCPUs (AMD EPYC)."]}